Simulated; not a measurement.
{"formula": "C7H8O5", "space_group": "C2/c", "property": "band gap", "method": {"name": "HSE06, without phonons or spin–orbit coupling, but for the values that name the coupling", "program": "dft", "known_error": "In our tests on crystals of molecules or rare-gas atoms, HSE06's gap was 2 to 4.6 eV narrower than our G₀W₀'s and 3.8 narrower than one measured band gap, though 0.3 above one edge of absorption."}, "notes": ["Coordinates of k are in the reciprocal axes of the conventional cell."], "structure": {"cell": {"a": 6.228, "b": 15.521, "c": 7.539, "beta": 108.72}, "sites": [["C", "4e", 0, 0.0728, 0.25], ["C", "8f", 0.1003, 0.2066, 0.7096], ["C", "8f", 0.2065, 0.0253, 0.2373], ["C", "8f", 0.2378, 0.127, 0.7757], ["H", "8f", 0.0353, 0.2083, 0.5569], ["H", "8f", 0.2053, 0.2631, 0.7606], ["H", "8f", 0.1687, 0.4779, 0.6225], ["H", "8f", 0.2211, 0.4379, 0.8528], ["O", "4e", 0, 0.1509, 0.25], ["O", "8f", 0.105, 0.3799, 0.0806], ["O", "8f", 0.1503, 0.0593, 0.6607]], "relaxed_in": "r²SCAN+rVV10", "starting_structure": "a measured one from the Crystallography Open Database"}, "values": {"band_gap_eV": 5.38, "gap_type": "direct", "valence_top_at": "zone-boundary point k = (0, 1, 0)", "conduction_bottom_at": "zone-boundary point k = (0, 1, 0)", "least_direct_gap_eV": 5.38, "band_gap_with_spin_orbit_eV": 5.38}, "ground_state": {"method": "r²SCAN+rVV10", "program": "dft", "energy_above_hull_meV_per_atom": 232, "band_gap_eV": 4.03, "magnetic_order": "none"}, "notes_on_the_results": {"notes": ["Spin–orbit coupling doesn't change the gap in r²SCAN on this structure, and so is taken not to change HSE06's.", "The remaining notes are on the crystal's structure and ground state.", "Its volume ends 7% smaller than in the measured structure from which it began. The calculation leaves out thermal and zero-point expansion."]}, "run_times": {"this_property": ["HSE06 single point with band energies (40 atoms, 20 k-points, bands at 3 k-points): 16 s on 16 vCPUs (AMD EPYC).", "r²SCAN single point, 2 runs (40 atoms): 6 s (40 k-points) and 7 s (120 k-points) on 16 vCPUs (AMD EPYC).", "r²SCAN single point with band energies, 2 runs (40 atoms, 40 k-points): 6 s (bands at 5 k-points) and 10 s (bands at 64 k-points) on 16 vCPUs (AMD EPYC).", "r²SCAN+SOC single point with band energies (40 atoms, 40 k-points, with a search for the band edges over many further k-points): 17 s on 16 vCPUs (AMD EPYC).", "Together these used 17 vCPU-minutes.", "Of these, the runs added for a study of the band edges with spin–orbit coupling (methods run: r²SCAN, r²SCAN+SOC) used 12 vCPU-minutes.", "A calculation may also rest on runs that weren't added for it."]}}